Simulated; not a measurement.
{"formula": "Rb2MoSe4", "space_group": "Pnma", "property": "effective masses", "method": {"name": "r²SCAN+rVV10 without spin–orbit coupling or phonons, as the bare bands' conductivity masses, averaged over each edge's carriers at 300 K", "program": "The DFT code and BoltzTraP2 26.3.1", "known_error": "In our tests against HSE06 with spin–orbit coupling, r²SCAN's mean masses were 8% off for the electrons of 12 semiconductors and 13% off for the holes of nine, which were mostly too light."}, "notes": ["A carrier's mass is the harmonic mean over directions.", "The distance to the next band is the least at one k-point, among the states within 0.1 eV of the edge.", "The remaining notes are on the crystal's structure and ground state.", "The gap in r²SCAN+rVV10 is typically 20 to 30% too narrow, by our tests."], "structure": {"cell": {"a": 9.979, "b": 7.208, "c": 12.709}, "sites": [["Rb", "4c", 0.0454, 0.25, 0.1583], ["Rb", "4c", 0.3393, 0.25, 0.889], ["Mo", "4c", 0.249, 0.25, 0.5732], ["Se", "4c", 0.2133, 0.25, 0.3934], ["Se", "4c", 0.477, 0.25, 0.6131], ["Se", "8d", 0.1477, 0.5074, 0.6454]], "relaxed_in": "r²SCAN+rVV10", "starting_structure": "a calculated one from the Materials Project"}, "values": {"electron_mass_mₑ": 0.98, "electron_masses_by_direction_mₑ": {"along b": 0.62, "along c": 1.3, "along a": 1.6}, "electron_density_of_states_mass_mₑ": 1.0, "effective_density_of_conduction_states_at_300_K_per_cm3": 2.5e+19, "conduction_bottom_at": "Γ", "distance_to_the_next_conduction_band_eV": 0.16, "hole_mass_mₑ": 1.2, "hole_masses_by_direction_mₑ": {"along b": 0.6, "along c": 2.0, "along a": 3.4}, "hole_density_of_states_mass_mₑ": 1.6, "effective_density_of_valence_states_at_300_K_per_cm3": 4.9e+19, "valence_top_at": "Γ", "distance_to_the_next_valence_band_eV": 0.0}, "ground_state": {"method": "r²SCAN+rVV10", "program": "dft", "energy_above_hull_meV_per_atom": 0, "magnetic_order": "none"}, "run_times": {"this_property": ["r²SCAN+rVV10 single point with band energies, 6 runs (28 atoms, 12 k-points): from 19 s (bands at 20 k-points) to 2.5 min (bands at 320 k-points) on 16 vCPUs (AMD EPYC), summing to 8.9 min.", "BoltzTraP2, band interpolation and Boltzmann transport (28 atoms, 13 bands, 285 irreducible k-points): 7 s on 4 vCPUs (AMD EPYC).", "Together these used 2.4 vCPU-hours."]}}